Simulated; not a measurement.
{"formula": "Cu2MoS4", "space_group": "P-42m", "property": "effective masses", "method": {"name": "r²SCAN+rVV10 without spin–orbit coupling or phonons, as the bare bands' conductivity masses, averaged over each edge's carriers at 300 K", "program": "The DFT code and BoltzTraP2 26.3.1", "known_error": "In our tests against HSE06 with spin–orbit coupling, r²SCAN's mean masses were 8% off for the electrons of 12 semiconductors and 13% off for the holes of nine, which were mostly too light."}, "notes": ["A carrier's mass is the harmonic mean over directions.", "The distance to the next band is the least at one k-point, among the states within 0.1 eV of the edge.", "Spin–orbit coupling splits a degenerate valence top, and can make the holes' density-of-states mass lighter.", "The remaining notes are on the crystal's structure and ground state.", "r²SCAN+rVV10 puts Cu's and Ag's filled d levels too high, so such a compound's gap is typically 0.6 to 1.1 eV too narrow, and can close."], "structure": {"cell": {"a": 5.36, "c": 5.166}, "sites": [["Cu", "2e", 0.5, 0, 0], ["Mo", "1a", 0, 0, 0], ["S", "4n", 0.2404, 0.2404, 0.2494]], "relaxed_in": "r²SCAN+rVV10", "starting_structure": "a calculated one from the Alexandria database"}, "values": {"electron_mass_mₑ": 1.2, "electron_masses_by_direction_mₑ": {"in the ab plane": 1.6, "along c": 0.86}, "electron_density_of_states_mass_mₑ": 2.0, "effective_density_of_conduction_states_at_300_K_per_cm3": 7.3e+19, "conduction_bottom_at": "X", "distance_to_the_next_conduction_band_eV": 0.25, "hole_mass_mₑ": 1.2, "hole_masses_by_direction_mₑ": {"in the ab plane": 1.2, "along c": 1.0}, "hole_density_of_states_mass_mₑ": 2.0, "effective_density_of_valence_states_at_300_K_per_cm3": 7e+19, "valence_top_at": "A", "distance_to_the_next_valence_band_eV": 0.0}, "ground_state": {"method": "r²SCAN+rVV10", "program": "dft", "energy_above_hull_meV_per_atom": 75, "magnetic_order": "none"}, "notes_on_the_results": {"notes": ["Two bands meet at the valence top.", "The remaining notes are on the crystal's structure and ground state.", "Another structure of this formula, one built by analogy with a form of Cu₂WS₄, in space group I-42m, lies 7 meV per atom below the crystal."]}, "run_times": {"this_property": ["r²SCAN+rVV10 single point with band energies (7 atoms, 54 k-points, bands at 48 k-points): 14 s on 4 vCPUs (AMD EPYC).", "r²SCAN+rVV10 single point with band energies, 4 runs (7 atoms, 54 k-points): from 10 s (bands at 244 k-points) to 11 s (bands at 320 k-points) on 16 vCPUs (AMD EPYC), summing to 43 s.", "BoltzTraP2, band interpolation and Boltzmann transport (7 atoms, 5 bands, 493 irreducible k-points): 5 s on 4 vCPUs (AMD EPYC).", "Together these used 13 vCPU-minutes."]}}